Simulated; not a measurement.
{"formula": "Sr6Bi2SbP", "space_group": "P2_1/c", "property": "refractive index and optical absorption", "method": {"name": "r²SCAN with spin–orbit coupling, by independent particles, with the shift that would give HSE06's gap without the coupling, and without excitons, local fields or phonons", "program": "dft", "known_error": "In our tests it missed 15 measured gaps of compounds of Tl, Pb or Bi by 0.4 eV on average, mostly too low, and eight refractive indices were 4% too high."}, "notes": ["Each transition is smeared by 0.1 eV, which limits how well an onset is placed.", "The remaining notes are on the crystal's structure and ground state.", "Without spin–orbit coupling, the gap in r²SCAN+rVV10 of a compound of Pb, Bi or Po can be far wider than the real one, as it is in PbTe and Bi₂Te₃.", "With spin–orbit coupling a gap in r²SCAN+rVV10 is usually too narrow, so it needn't be nearer the real one than the gap without."], "values": {"refractive_index_at_long_wavelengths": 2.97, "electronic_permittivity": 8.85, "refractive_index_at_589_nm": 3.56, "refractive_index_at_589_nm_by_polarisation": {"along b": 3.53, "perpendicular to the bc plane": 3.5, "along c": 3.66}, "birefringence_at_long_wavelengths": 0.087, "birefringence_at_589_nm": 0.151, "abbe_number": null, "onset_of_direct_absorption_at_1_per_μm_eV": 1.12, "onset_above_band_gap_eV": 0.28, "onset_of_direct_absorption_at_10_per_μm_eV": 1.7, "direct_absorption_at_589_nm_per_μm": 27, "efficiency_of_an_ideal_solar_cell_0.5_μm_thick_by_direct_absorption_percent": 23.4}, "structure": {"cell": {"a": 8.026, "b": 8.592, "c": 13.94, "beta": 124.91}, "sites": [["Sr", "4e", 0.1341, 0.182, 0.438], ["Sr", "4e", 0.2558, 0.7004, 0.4325], ["Sr", "4e", 0.3921, 0.0618, 0.2594], ["Bi", "4e", 0.2242, 0.0768, 0.7485], ["Sb", "2a", 0, 0, 0], ["P", "2d", 0.5, 0, 0.5]], "relaxed_in": "r²SCAN+rVV10", "starting_structure": "a calculated one from the Alexandria database"}, "ground_state": {"method": "r²SCAN+rVV10", "program": "dft", "energy_above_hull_meV_per_atom": 45, "magnetic_order": "none"}, "notes_on_the_results": {"notes": ["Every transition is moved up by 0.06 eV, which without the coupling would make the least direct gap 1.05 eV, as in HSE06. The coupling narrows r²SCAN's least direct gap by 0.21 eV, to 0.78 eV, which the shift makes 0.84 eV. It narrows r²SCAN's band gap by 0.21 eV, and the same change turns the 1.05 eV in HSE06 into 0.84 eV.", "Some polarisation reaches 1 per μm at 0.84 eV, and at 1.16 eV all of them do, a spread of 0.32 eV. The first polarisation lies at 10° from c and the last nearly perpendicular to the bc plane, 75° apart. In between, the strongest absorption falls back to 0.52 per μm, at 1.04 eV.", "Up to 8 eV, the mean ε₂, smoothed by 0.1 eV, has a peak of 11 at 3.0 eV.", "Light of 589 nm lies above the direct gap, so the index there is the real part of a complex one, which we haven't tested and which can change fast with the wavelength. The mean index doesn't rise from 656 nm to 486, where it is 3.69 and 3.23, so it has no Abbe number.", "Sunlight (AM1.5G) offers 52.5 mA/cm² above the band gap of 0.84 eV, of which a film 500 nm thick on a mirror, with no reflection at its front, absorbs 46.2. With only the radiative loss of a perfect absorber with that gap, a film's efficiency would be 23.4%.", "Without the coupling, by the same functional and shift, absorption would reach 1 per μm at 1.30 eV, which is 0.25 eV above its band gap of 1.05 eV; the spread between polarisations would be 0.41 eV; at 589 nm the absorption would be 18 per μm and the index 3.74; a film's efficiency would be 27.1%."]}, "run_times": {"this_property": ["r²SCAN single point (20 atoms, 12 k-points): 18 s on 4 vCPUs (AMD EPYC).", "r²SCAN single point (20 atoms, 60 k-points): 15 s on 16 vCPUs (AMD EPYC).", "r²SCAN single point with band energies, 2 runs (20 atoms, 36 k-points): 12 s (bands at 5 k-points) and 36 s (bands at 84 k-points) on 16 vCPUs (AMD EPYC).", "HSE06 single point with band energies (20 atoms, 18 k-points, bands at 7 k-points): 33 s on 32 vCPUs (AMD EPYC).", "r²SCAN+SOC single point with band energies (20 atoms, 24 k-points, with a search for the band edges over many further k-points): 36 s on 16 vCPUs (AMD EPYC).", "r²SCAN+SOC single point with independent-particle optics (20 atoms, 24 k-points, 192-point k-mesh for the optics, 604 bands): 10 min on 16 vCPUs (AMD EPYC).", "r²SCAN single point with independent-particle optics, 2 runs (20 atoms, 302 bands): 79 s (24 k-points, 192-point k-mesh for the optics) and 81 s (48 k-points, 24-point k-mesh for the optics, k·p interpolation between the k-points) on 16 vCPUs (AMD EPYC).", "Together these used 4.2 vCPU-hours."]}}